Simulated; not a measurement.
{"formula": "Sr5Mg4Ag", "space_group": "P4/mmm", "property": "Bader charges", "method": {"name": "r²SCAN, with Bader's analysis of the density", "program": "our DFT code", "known_error": "In our tests on over 100 crystals, our DFT code's and VASP's mean charges of an element differed by 0.01 e in the median, and by about 0.3 e at most, in perchlorates, where our DFT code's match a calculation with all the electrons."}, "notes": ["Sites are numbered by element in the order of the structure's list, and are given only where an element's atoms differ by 0.05 e or more.", "A Bader charge is not an oxidation state: in a salt it's usually smaller, and in an alloy it also counts how the atoms share the space.", "Our own script averages the atoms' charges, and gives any maximum of the density on a bond between two like atoms of a non-metal or metalloid to those atoms.", "Electrons between the atoms, as in an electride, count as an atom's unless the density has a maximum there."], "values": {"mean_charges_e": {"Sr": 1.16, "Mg": -1.08, "Ag": -1.47}, "charges_of_unlike_sites_e": {"Sr1": 1.12, "Sr2": 1.12, "Sr3": 1.21, "Mg1": -1.12, "Mg2": -1.04}, "mean_basin_volumes_Å3": {"Sr": 24.9, "Mg": 46.4, "Ag": 42.9}}, "structure": {"cell": {"a": 4.087, "c": 21.123}, "sites": [["Sr", "1a", 0, 0, 0], ["Sr", "2g", 0, 0, 0.2057], ["Sr", "2g", 0, 0, 0.4115], ["Mg", "2h", 0.5, 0.5, 0.1031], ["Mg", "2h", 0.5, 0.5, 0.3071], ["Ag", "1d", 0.5, 0.5, 0.5]], "relaxed_in": "r²SCAN", "starting_structure": "a calculated one from the Alexandria database"}, "ground_state": {"method": "r²SCAN", "program": "our DFT code", "energy_above_hull_meV_per_atom": 51, "magnetic_order": "none"}, "run_times": {"this_property": ["Our DFT code, r²SCAN single point with Bader charges (10 atoms, 288 k-points): 21 s on 4 vCPUs (AMD EPYC)."]}}